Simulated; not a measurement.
{"formula": "Pr2CoPtO6", "space_group": "P2_1/c", "property": "effective masses", "method": {"name": "r²SCAN+U without spin–orbit coupling or phonons, as the bare bands' conductivity masses, averaged over each edge's carriers at 300 K", "program": "Our DFT code and BoltzTraP2 26.3.1", "known_error": "We have no test on magnets, whose masses depend strongly on the functional and the U."}, "notes": ["A carrier's mass is the harmonic mean over directions.", "The distance to the next band is the least at one k-point, among the states within 0.1 eV of the edge.", "Spin–orbit coupling on its heavy atoms can change the masses markedly.", "Real 4f levels, which are left out, can lie within the gap, and then take the place of a band edge.", "The moments are held in their order, which a real crystal may have lost at 300 K. Another order, even of nearly the same energy, can halve or double a heavy mass.", "These masses can depend strongly on the U, and with the same U two codes differed by a quarter in one of our tests. Real carriers in such a crystal may hop as small polarons, which are left out.", "The remaining notes are on the crystal's structure and ground state.", "Pr is calculated as trivalent, with its 4f electrons held in the core, so their moment and levels are left out. Its PAW file is pslibrary's, regenerated with an added f projector that was set by agreement with VASP.", "Pr's filled 4f level can really lie above the anions' bands, and narrow the gap greatly.", "VASP's runs for spin–orbit coupling didn't start from the ground state's filling of the orbitals, and with a U they may have ended in others.", "In our tests on oxides, the gap in r²SCAN with a U missed measured ones by 0.5 eV on average, and was about as often too wide as too narrow.", "The ground state's values with spin–orbit coupling are our DFT code's without it, plus the changes that VASP finds in r²SCAN+U, since our DFT code can't add it with our PAW files that hold 4f electrons in the core.", "r²SCAN+U can choose the wrong magnetic order, or give one to a crystal that really has none."], "caution": "Some of these results are doubtful; see the notes after them.", "values": {"electron_mass_mₑ": 2.5, "electron_masses_by_direction_mₑ": {"along b": 1.7, "at 12° from a": 2.5, "at 12° from the normal to the ab plane": 4.6}, "electron_density_of_states_mass_mₑ": 3.8, "effective_density_of_conduction_states_at_300_K_per_cm3": 1.9e+20, "distance_to_the_next_conduction_band_of_its_spin_eV": 0.0, "hole_mass_mₑ": 2.1, "hole_masses_by_direction_mₑ": {"at 16° from the normal to the ab plane": 1.4, "along b": 2.7, "at 16° from a": 3.1}, "hole_density_of_states_mass_mₑ": 2.2, "effective_density_of_valence_states_at_300_K_per_cm3": 8e+19, "distance_to_the_next_valence_band_of_its_spin_eV": 0.0}, "structure": {"cell": {"a": 5.492, "b": 5.784, "c": 9.585, "beta": 124.94}, "sites": [["Pr", "4e", 0.2671, 0.0617, 0.7501], ["Co", "2a", 0, 0, 0], ["Pt", "2d", 0.5, 0, 0.5], ["O", "4e", 0.1574, 0.0275, 0.2515], ["O", "4e", 0.2492, 0.6983, 0.0478], ["O", "4e", 0.3561, 0.2073, 0.0502]], "relaxed_in": "r²SCAN+U (U = 2.3 eV on Co)", "starting_structure": "a calculated one from the Open Quantum Materials Database"}, "ground_state": {"method": "r²SCAN+U", "program": "our DFT code", "energy_above_hull_meV_per_atom": 0, "magnetic_order_without_4f_moments": "antiferromagnetic"}, "notes_on_the_results": {"notes": ["Two bands of one spin meet at the conduction bottom.", "The magnetic cell is twice as large as the crystal's primitive cell. That folds the bands, so the next band can be the same one, brought from another wavevector."]}, "run_times": {"this_property": ["Our DFT code, r²SCAN+U single point with band energies, 7 runs (40 atoms, 80 k-points, spin-polarised): from 65 s (bands at 39 k-points) to 4.2 min (bands at 160 k-points) on 16 vCPUs (AMD EPYC), summing to 20 min.", "BoltzTraP2, band interpolation and Boltzmann transport (40 atoms, 28 bands, 534 irreducible k-points): 13 s on 4 vCPUs (AMD EPYC).", "Together these used 5.4 vCPU-hours."]}}